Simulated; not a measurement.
{"formula": "Rb2NaScF6", "space_group": "Fm-3m", "property": "spin–orbit splittings at the band edges", "method": {"name": "r²SCAN with spin–orbit coupling", "program": "dft", "known_error": "In our tests on 11 semiconductors with no atom heavier than tellurium, r²SCAN's split-off energies were typically 5% under the measured ones (in Carrier and Wei, arXiv:cond-mat/0403409), while its gaps are usually too narrow, and its spin splittings have had only one test against measurement (Sakano et al., arXiv:1205.3005)."}, "notes": ["The bands, and so the gap, were made self-consistent with spin–orbit coupling, with no atom moved.", "The crystal has an inversion, which with time reversal keeps every level twofold, so no band's spins are split.", "The remaining notes are on the crystal's structure and ground state.", "The gap of a halide in r²SCAN is typically 25 to 35% too narrow, by our tests."], "structure": {"cell": {"a": 8.571}, "sites": [["Rb", "8c", 0.25, 0.25, 0.25], ["Na", "4a", 0, 0, 0], ["Sc", "4b", 0.5, 0.5, 0.5], ["F", "24e", 0.2647, 0, 0]], "relaxed_in": "r²SCAN", "starting_structure": "a calculated one from the Materials Project"}, "values": {"r²SCAN_gap_without_the_coupling_eV": 7.82, "r²SCAN_gap_with_the_coupling_eV": 7.8, "valence_top_at": "Γ", "conduction_bottom_at": "Γ", "valence_spin_splitting_meV": 0, "valence_spin_splitting_coefficient_α_eV_Å": 0, "conduction_split_off_energy_eV": 0.024, "conduction_spin_splitting_meV": 0, "conduction_spin_splitting_coefficient_α_eV_Å": 0}, "ground_state": {"method": "r²SCAN", "program": "dft", "energy_above_hull_meV_per_atom": 0, "magnetic_order": "none"}, "notes_on_the_results": {"notes": ["Without the coupling, the valence edge at Γ is a threefold level. With it, the second pair of levels there lies under 1 meV lower than the first, and the third 31 meV lower. The closest fit to one threefold level has a split-off energy of 31 meV. That doesn't count as a value, since without the coupling another level lies only 189 meV beyond it, and may be among those pairs.", "Without the coupling, the conduction edge at Γ is a threefold level. With it, the edge there is fourfold, counting spins, and a twofold level lies 24 meV higher, which is the split-off energy."]}, "run_times": {"this_property": ["r²SCAN+SOC single point with band energies (10 atoms, 4×4×4 k-mesh, with a search for the band edges over many further k-points): 5 s on 16 vCPUs (AMD EPYC)."]}}